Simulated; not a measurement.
{"formula": "In4As3P", "space_group": "P-43m", "property": "Raman spectrum", "method": {"name": "harmonic modes at Γ, from force constants by displacements in r²SCAN+rVV10, and Born charges and Raman tensors by perturbation theory in r²SCAN, with Placzek's formula for a powder's areas at 532 nm and 300 K, off resonance", "program": "The DFT code, with our own scripts for the modes, their symmetries and their areas", "known_error": "In our tests on 40 insulators, half of 110 measured Raman lines were met within 1.4%, and nine in ten within 7%."}, "notes": ["Strongest means of largest area. Widths aren't calculated, and a narrow line may stand taller."], "caution": "Some of these results are doubtful; see the notes after them.", "structure": {"cell": {"a": 6.032}, "sites": [["In", "4e", 0.246, 0.246, 0.246], ["As", "3c", 0, 0.5, 0.5], ["P", "1a", 0, 0, 0]], "relaxed_in": "r²SCAN+rVV10", "starting_structure": "an ordered model of a disordered alloy, made by putting other elements into a structure from the Materials Project or the Crystallography Open Database and relaxing it with the learned potential PET-OMat"}, "values": {"lines_allowed_by_symmetry": 6, "strongest_line_cm-1": null, "strongest_line_percent_of_area": null, "strongest_line_efficiency_1e-9_per_cm_per_sr": null, "total_efficiency_1e-9_per_cm_per_sr": null, "lines": [{"frequency_cm-1": 57, "symmetry": "T2", "area_percent_of_strongest": null, "kinetic_energy_and_motion": "In 78%, As 16%"}, {"frequency_cm-1": 171, "symmetry": "A1", "area_percent_of_strongest": null, "kinetic_energy_and_motion": "In 100%"}, {"frequency_cm-1": 173, "symmetry": "E", "area_percent_of_strongest": null, "kinetic_energy_and_motion": "In 100%"}, {"frequency_cm-1": 207, "symmetry": "T2", "area_percent_of_strongest": null, "kinetic_energy_and_motion": "As 89%; stretches In–As"}, {"frequency_cm-1": 216, "symmetry": "T2", "area_percent_of_strongest": null, "kinetic_energy_and_motion": "As 63%, In 37%; stretches In–As"}, {"frequency_cm-1": 303, "symmetry": "T2", "area_percent_of_strongest": null, "kinetic_energy_and_motion": "P 89%; stretches In–P"}], "optical_modes_by_where_symmetry_allows_them": {"Raman": "A1 + E", "Raman and infrared": "4T2", "neither Raman nor infrared": "2T1"}, "mean_electronic_permittivity": 12.07}, "ground_state": {"method": "r²SCAN+rVV10", "program": "dft", "energy_above_hull_meV_per_atom": 3, "magnetic_order": "none"}, "notes_on_the_results": {"notes": ["In r²SCAN+rVV10 the least direct gap is only 0.35 eV, which is too small for us to rely on a response of third order. So the lines' areas are unsettled, and nothing that rests on them counts as a value.", "By the unsettled areas, the line of largest area, at 216 cm⁻¹ and of symmetry T2, has an efficiency of 13970 × 10⁻⁹ per cm and steradian, and 65% of the area of all the transverse lines. Together, they have 21468 in the same unit.", "With a least direct gap of only 0.35 eV in r²SCAN+rVV10, the Raman strengths are rough, and in our test a gap of 1.2 eV gave ZnO the wrong strongest line. They grow fast as a gap narrows, so any error in the gap shows in them, and a laser of 2.33 eV that is near the real gap, or above it, gives other strengths, by resonance.", "Polar modes are given at their transverse frequencies, with only the Raman area that is scattered within about 15 cm⁻¹ of those. Their longitudinal and oblique waves scatter at other frequencies, up to 314 cm⁻¹, and are left out of the lines, the total and the shares.", "A separate calculation of its harmonic spectrum, by frozen waves, found no imaginary mode at its own wavevectors.", "The remaining notes are on the crystal's structure and ground state.", "In r²SCAN+rVV10, a gap as narrow as this crystal's is often half the real one, or less."]}, "run_times": {"this_property": ["r²SCAN+rVV10 finite-difference Γ-point phonons with their ground state (8 atoms, 256 k-points): 45 s on 16 vCPUs (AMD EPYC).", "r²SCAN DFPT permittivity and Born charges with their ground state (8 atoms, 256 k-points, 256-point k-mesh for the density and further k-points of its own for the field's response): 25 s on 16 vCPUs (AMD EPYC).", "r²SCAN DFPT Raman tensors and χ⁽²⁾ with their ground state (8 atoms, 4×4×4 k-mesh, 9×9×9 k-mesh for the density and further k-points of its own for the field's response): 3.4 min on 16 vCPUs (AMD EPYC).", "Together these used 73 vCPU-minutes."]}}